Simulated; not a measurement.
{"formula": "LaCuOS", "space_group": "P4/nmm", "property": "relaxed structure and ground state", "method": {"name": "revPBE+D3", "program": "dft", "in_general": "The crystal is relaxed with density functional theory in a plane-wave PAW code, using revPBE+D3, with spin. That is revPBE, a GGA functional, with the D3(BJ) correction for dispersion forces. DFT starts from a learned potential's guess (PET-MAD or PET-OMat) where that lies near the starting structure, and from the starting structure too where the guess goes far. A few collinear magnetic orders are tried wherever a moment survives, and the relaxation keeps the starting symmetry unless such an order lowers it. All this is at 0 K, for perfectly ordered crystals, without zero-point energy, spin–orbit coupling or a Hubbard U."}, "values": {"volume_Å3_per_atom": 16.17, "density_g_per_cm3": 6.43, "formation_energy_eV_per_atom": -2.069, "band_gap_eV": 1.64, "least_direct_gap_eV": 1.64, "magnetic_order": "none"}, "structure": {"origin_choice": 2, "cell": {"a": 3.942, "c": 8.325}, "sites": [["La", "2c", 0.25, 0.25, 0.3473], ["Cu", "2a", 0.75, 0.25, 0], ["O", "2b", 0.75, 0.25, 0.5], ["S", "2c", 0.25, 0.25, 0.8383]], "relaxed_in": "revPBE+D3", "starting_structure": "a measured one from the Crystallography Open Database", "before_relaxation": {"space_group": "P4/nmm", "origin_choice": 2, "cell": {"a": 3.996, "c": 8.517}, "sites": [["La", "2c", 0.25, 0.25, 0.3522], ["Cu", "2a", 0.75, 0.25, 0], ["O", "2b", 0.75, 0.25, 0.5], ["S", "2c", 0.25, 0.25, 0.839]]}}, "measured": ["Measured at an unlisted temperature: a = 3.996 Å and c = 8.517 Å (Ueda and Hosono, Thin Solid Films 411, 115, 2002; COD 1532334). The relaxed volume is 4.9% smaller. In the measured cell, the relaxed fractional coordinates put every atom within 0.05 Å of its measured place."], "notes_on_the_results": {"notes": ["Relaxed LaCuOS: space group P4/nmm, 8 atoms in the primitive cell, 16.17 Å³ per atom, 6.43 g/cm³", "Neighbours: La has 4 O at 2.35 Å and 4 S at 3.19 Å. Cu has 4 S at 2.39 Å and 4 Cu at 2.79 Å [CuS₄ tetrahedron]. O has 4 La at 2.35 Å. S has 4 Cu at 2.39 Å and 4 La at 3.19 Å. The shortest La–Cu distance is 3.50 Å and La–La 3.77 Å.", "Formation energy: −2.069 eV per atom, from double hcp La (space group P6_3/mmc), fcc Cu (space group Fm-3m), O₂ molecules and orthorhombic S₈ (space group Fddd).", "Magnetism: no moments survive from a start with parallel spins.", "Band gap (revPBE+D3): 1.64 eV, direct, at Γ."]}, "run_times": {"this_calculation": ["revPBE+D3 single point, 2 runs (8 atoms): 6 s (64 k-points, spin-polarised) and 6 s (294 k-points) on 4 vCPUs (Intel Xeon).", "revPBE+D3 relaxation (8 atoms, 64 k-points, 6 steps): 7 s on 4 vCPUs (Intel Xeon).", "revPBE+D3 single point with band energies, 2 runs (8 atoms, 64 k-points): 5 s (bands at 3 k-points) and 9 s (bands at 63 k-points) on 4 vCPUs (Intel Xeon).", "s-dftd3, D3 dispersion energies at several volumes (8 atoms): 1 s on 4 vCPUs (AMD EPYC).", "Together these used 2.3 vCPU-minutes."]}}